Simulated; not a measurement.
{"pair": "H–Lu", "atomic_numbers": [1, 71], "series": ["Short-range repulsion between H and another atom", "Short-range repulsion between Lu and another atom"], "about": "The energy of two neutral atoms as they're pushed together, over that of the separate atoms in the same method. It sets how an ion scatters and slows in plasma etching, sputtering and implantation. Each value is that of the lowest electronic state found with the nuclei at rest. A real collision can be too fast to stay in that state, and can eject electrons, and in a solid the neighbours change the last few eV.", "method": "All-electron calculations in PySCF, spin-unrestricted, with scalar relativity (spin-free X2C), Gaussian nuclei, density fitting and no spin–orbit coupling. The basis is Dyall's uncontracted all-electron triple-zeta one, to which we added even-tempered diffuse functions, and d and f functions in its gaps. It has no counterpoise correction. Of the functionals, r²SCAN is the main one, and only ωB97M-V has a term for dispersion.", "search": "At each distance r²SCAN searched the spins and the numbers of filled σ, π, δ and φ orbitals, in the like double-zeta basis, with real orbitals and the symmetry C2v. It moved one electron at a time, tried the neighbouring distances' configurations and orbitals, and tried opposite spins on the two atoms. The other methods ranked up to twelve of its configurations within 2 eV of its lowest, in that basis. Its own lowest few and each of theirs were then run in the triple-zeta basis, where each method gives its lowest. They all start from r²SCAN's orbitals, so they can miss a state that it puts higher or lacks, as where Hartree–Fock would part the two spins further, or slide into another of the same symmetry. No solution's stability was tested, so one may be a saddle point, and too high. For each free atom, up to eight within 2 eV were run in every method. A d-block atom was also run from every high-spin filling of its s and d orbitals, and of their hybrids. Under about 100 eV, Hartree–Fock then made a like search of its own for the pair, and gives the lower of its two results. MP2 and CCSD(T) weren't run on that search's states.", "correlated_methods": "CCSD(T) is unrestricted MP2 in the triple-zeta basis, plus the difference between CCSD(T) and MP2 in the double-zeta one, without its highest empty orbitals. For the pair it's the lowest over the configurations that are lowest in r²SCAN, ωB97M-V or MP2. A run with an amplitude over 0.6 has broken down, and isn't counted, for the pair or for an atom. CCSD(T) also needs the same Hartree–Fock determinant in both bases. So under 100 eV it isn't given where a jump in the difference between their MP2 correlation energies suggests otherwise, as at about 0.2% of points. MP2 and CCSD(T) correlate the outer 36 of the 72 electrons, and are given only at distances where a gap still lies between those and the rest. In MP2 tests of four heavy pairs that freeze shallow shells, that raised the repulsion by up to 4% at 20 to 110 eV, and by up to 16% at a few eV.", "formulas": "ZBL, Kr–C and Molière aren't calculations of this pair. They're the general screened Coulomb formulas that simulators of sputtering and implantation use, with the last two on Firsov's screening length, as in SDTrimSP's manual (Mutzke et al., report IPP 2019-02).", "numerical_checks": "A sample of 89 pairs was searched again, about twice as widely. Atoms with open d shells are the hardest to search, and there is one such atom in 39 of those pairs, and two in 14. Of the sample's 1845 distances, the second search was over 0.05 eV lower at 5 (at worst by 0.08 eV, for Mg–La at 2.2 Å, or 4% of its energy of 2.11 eV), and the first at 4 (at worst by 0.12 eV, for Br–Zr at 2 Å, or 7.1% of its energy of -1.67 eV). At 24 test geometries of 12 pairs, a much finer grid, exact integrals on the same density, and dropping fewer nearly dependent functions each moved r²SCAN's repulsion by at most 0.004 eV, and at most 0.7%.", "lab_check": "This sort of pair hasn't been checked against measurements, which we have only for pairs of noble gases. Pairs of noble gases missed our check against 26 curves of 14 pairs, which were fitted to the scattering of fast beams between 1954 and 1974, and mostly come from one review (Leonas, Sov. Phys. Usp. 15, 266 (1973)). At the middles of those curves, from 0.4 to 78 eV, r²SCAN's closest approach is off by a mean 5.4% (the mark was 5%, the signed mean is +3.7% and the worst 13%), CCSD(T)'s by 5.4% and the ZBL formula's by 9.7%. In its changes between pairs, of a mean 0.61 Å, r²SCAN is off by 21% (the mark was a third), with the right sign in 219 of the 222 over 0.1 Å.", "free_atoms_in_r²SCAN": {"H": {"spin": 1, "highest_filled_level_eV": -8.03}, "Lu": {"spin": 1, "highest_filled_level_eV": -2.62}}, "energies_eV": [{"distance_Å": 0.07, "r²SCAN": 7825.2, "LDA": 7825.1, "PBE0": 7824.7, "ωB97M-V": 7825.0, "Hartree–Fock": 7823.9, "MP2": 7825.5, "CCSD(T)": 7824.6, "ZBL": 8555.5, "Kr–C": 8206.2, "Molière": 7821.1}, {"distance_Å": 0.1, "r²SCAN": 4466.6, "LDA": 4466.6, "PBE0": 4466.2, "ωB97M-V": 4466.5, "Hartree–Fock": 4465.1, "MP2": 4467.0, "CCSD(T)": 4465.9, "ZBL": 4982.2, "Kr–C": 4690.9, "Molière": 4485.4}, {"distance_Å": 0.125, "r²SCAN": 3068.6, "LDA": 3068.3, "PBE0": 3068.1, "ωB97M-V": 3068.4, "Hartree–Fock": 3067.0, "MP2": 3068.9, "CCSD(T)": 3067.8, "ZBL": 3459.0, "Kr–C": 3216.9, "Molière": 3081.4}, {"distance_Å": 0.15, "r²SCAN": 2211.0, "LDA": 2210.7, "PBE0": 2210.5, "ωB97M-V": 2210.8, "Hartree–Fock": 2209.3, "MP2": 2211.2, "CCSD(T)": 2210.1, "ZBL": 2520.8, "Kr–C": 2322.6, "Molière": 2229.1}, {"distance_Å": 0.2, "r²SCAN": 1239.9, "LDA": 1240.1, "PBE0": 1239.7, "ωB97M-V": 1239.9, "Hartree–Fock": 1238.2, "MP2": 1240.1, "CCSD(T)": 1239.0, "ZBL": 1470.4, "Kr–C": 1339.3, "Molière": 1296.2}, {"distance_Å": 0.25, "r²SCAN": 749.4, "LDA": 749.8, "PBE0": 749.3, "ωB97M-V": 749.4, "Hartree–Fock": 747.8, "MP2": 749.4, "CCSD(T)": 748.4, "ZBL": 930.3, "Kr–C": 842.4, "Molière": 829.8}, {"distance_Å": 0.3, "r²SCAN": 484.3, "LDA": 484.5, "PBE0": 484.2, "ωB97M-V": 484.3, "Hartree–Fock": 483.0, "MP2": 484.2, "CCSD(T)": 483.3, "ZBL": 621.3, "Kr–C": 560.6, "Molière": 566.9}, {"distance_Å": 0.35, "r²SCAN": 330.1, "LDA": 330.1, "PBE0": 330.1, "ωB97M-V": 330.2, "Hartree–Fock": 329.3, "MP2": 330.0, "CCSD(T)": 329.3, "ZBL": 431.8, "Kr–C": 388.1, "Molière": 405.5}, {"distance_Å": 0.4, "r²SCAN": 233.5, "LDA": 233.3, "PBE0": 233.4, "ωB97M-V": 233.6, "Hartree–Fock": 233.2, "MP2": 233.3, "CCSD(T)": 232.8, "ZBL": 309.6, "Kr–C": 276.8, "Molière": 299.8}, {"distance_Å": 0.45, "r²SCAN": 169.1, "LDA": 168.9, "PBE0": 169.1, "ωB97M-V": 169.2, "Hartree–Fock": 169.3, "MP2": 168.9, "CCSD(T)": 168.5, "ZBL": 227.6, "Kr–C": 202.2, "Molière": 227.1}, {"distance_Å": 0.5, "r²SCAN": 124.6, "LDA": 124.1, "PBE0": 124.6, "ωB97M-V": 124.5, "Hartree–Fock": 125.1, "MP2": 124.1, "CCSD(T)": 123.9, "ZBL": 170.8, "Kr–C": 150.7, "Molière": 175.2}, {"distance_Å": 0.6, "r²SCAN": 69.89, "LDA": 69.42, "PBE0": 69.96, "ωB97M-V": 69.83, "Hartree–Fock": 70.95, "MP2": 69.33, "CCSD(T)": 69.38, "ZBL": 101.1, "Kr–C": 87.66, "Molière": 108.4}, {"distance_Å": 0.7, "r²SCAN": 40.81, "LDA": 40.34, "PBE0": 40.93, "ωB97M-V": 40.78, "Hartree–Fock": 42.07, "MP2": 40.31, "CCSD(T)": 40.49, "ZBL": 62.96, "Kr–C": 53.62, "Molière": 69.44}, {"distance_Å": 0.8, "r²SCAN": 24.54, "LDA": 24.04, "PBE0": 24.67, "ωB97M-V": 24.53, "Hartree–Fock": 25.9, "MP2": 24.12, "CCSD(T)": 24.35, "ZBL": 40.74, "Kr–C": 34.07, "Molière": 45.56}, {"distance_Å": 0.9, "r²SCAN": 14.88, "LDA": 14.36, "PBE0": 15.01, "ωB97M-V": 14.88, "Hartree–Fock": 16.3, "MP2": 14.55, "CCSD(T)": 14.78, "ZBL": 27.15, "Kr–C": 22.31, "Molière": 30.4}, {"distance_Å": 1.0, "r²SCAN": 8.802, "LDA": 8.284, "PBE0": 8.916, "ωB97M-V": 8.802, "Hartree–Fock": 10.2, "MP2": 8.547, "CCSD(T)": 8.76, "ZBL": 18.52, "Kr–C": 14.95, "Molière": 20.55}, {"distance_Å": 1.1, "r²SCAN": 4.785, "LDA": 4.28, "PBE0": 4.881, "ωB97M-V": 4.769, "Hartree–Fock": 6.107, "MP2": 4.598, "CCSD(T)": 4.76, "ZBL": 12.88, "Kr–C": 10.2, "Molière": 14.04}, {"distance_Å": 1.2, "r²SCAN": 2.047, "LDA": 1.565, "PBE0": 2.122, "ωB97M-V": 2.003, "Hartree–Fock": 3.251, "MP2": 1.906, "CCSD(T)": 2.002, "ZBL": 9.111, "Kr–C": 7.063, "Molière": 9.669}, {"distance_Å": 1.3, "r²SCAN": 0.16, "LDA": -0.296, "PBE0": 0.212, "ωB97M-V": 0.082, "Hartree–Fock": 1.225, "MP2": 0.042, "CCSD(T)": 0.07, "ZBL": 6.537, "Kr–C": 4.946, "Molière": 6.707}, {"distance_Å": 1.4, "r²SCAN": -1.131, "LDA": -1.562, "PBE0": -1.102, "ωB97M-V": -1.245, "Hartree–Fock": -0.209, "MP2": -1.239, "CCSD(T)": -1.276, "ZBL": 4.752, "Kr–C": 3.495, "Molière": 4.68}, {"distance_Å": 1.5, "r²SCAN": -1.994, "LDA": -2.405, "PBE0": -1.986, "ωB97M-V": -2.142, "Hartree–Fock": -1.204, "MP2": -2.098, "CCSD(T)": -2.191, "ZBL": 3.496, "Kr–C": 2.489, "Molière": 3.282}], "closest_approach": {"about": "The turning point of a head-on collision with that energy in the centre-of-mass frame, by interpolating each method's energies.", "values": [{"energy_eV": 1, "distance_Å": {"r²SCAN": 1.251, "LDA": 1.227, "PBE0": 1.254, "ωB97M-V": 1.248, "Hartree–Fock": 1.314, "MP2": 1.244, "CCSD(T)": 1.247, "ZBL": 1.948, "Kr–C": 1.777, "Molière": 1.844}, "formulas'_errors_in_%_of_r²SCAN's_distance": {"ZBL": 55.8, "Kr–C": 42.1, "Molière": 47.4}, "of_the_methods_but_Hartree–Fock": {"spread_in_%_of_r²SCAN's_distance": 2.2, "against_ZBL": "all stop the atoms closer together"}}, {"energy_eV": 3, "distance_Å": {"r²SCAN": 1.161, "LDA": 1.142, "PBE0": 1.164, "ωB97M-V": 1.16, "Hartree–Fock": 1.211, "MP2": 1.155, "CCSD(T)": 1.16, "ZBL": 1.551, "Kr–C": 1.445, "Molière": 1.526}, "formulas'_errors_in_%_of_r²SCAN's_distance": {"ZBL": 33.6, "Kr–C": 24.5, "Molière": 31.4}, "of_the_methods_but_Hartree–Fock": {"spread_in_%_of_r²SCAN's_distance": 1.9, "against_ZBL": "all stop the atoms closer together"}}, {"energy_eV": 10, "distance_Å": {"r²SCAN": 0.977, "LDA": 0.967, "PBE0": 0.979, "ωB97M-V": 0.977, "Hartree–Fock": 1.004, "MP2": 0.972, "CCSD(T)": 0.976, "ZBL": 1.173, "Kr–C": 1.105, "Molière": 1.191}, "formulas'_errors_in_%_of_r²SCAN's_distance": {"ZBL": 20.1, "Kr–C": 13.2, "Molière": 21.9}, "of_the_methods_but_Hartree–Fock": {"spread_in_%_of_r²SCAN's_distance": 1.2, "against_ZBL": "all stop the atoms closer together"}}, {"energy_eV": 30, "distance_Å": {"r²SCAN": 0.76, "LDA": 0.757, "PBE0": 0.761, "ωB97M-V": 0.76, "Hartree–Fock": 0.769, "MP2": 0.757, "CCSD(T)": 0.758, "ZBL": 0.875, "Kr–C": 0.829, "Molière": 0.903}, "formulas'_errors_in_%_of_r²SCAN's_distance": {"ZBL": 15.1, "Kr–C": 9.1, "Molière": 18.8}, "of_the_methods_but_Hartree–Fock": {"spread_in_%_of_r²SCAN's_distance": 0.5, "against_ZBL": "all stop the atoms closer together"}}, {"energy_eV": 100, "distance_Å": {"r²SCAN": 0.537, "LDA": 0.536, "PBE0": 0.537, "ωB97M-V": 0.537, "Hartree–Fock": 0.538, "MP2": 0.536, "CCSD(T)": 0.536, "ZBL": 0.602, "Kr–C": 0.575, "Molière": 0.618}, "formulas'_errors_in_%_of_r²SCAN's_distance": {"ZBL": 12.1, "Kr–C": 7.0, "Molière": 15.0}, "of_the_methods_but_Hartree–Fock": {"spread_in_%_of_r²SCAN's_distance": 0.2, "against_ZBL": "all stop the atoms closer together"}}, {"energy_eV": 300, "distance_Å": {"r²SCAN": 0.3634, "LDA": 0.3634, "PBE0": 0.3633, "ωB97M-V": 0.3634, "Hartree–Fock": 0.3631, "MP2": 0.3633, "CCSD(T)": 0.363, "ZBL": 0.4049, "Kr–C": 0.3878, "Molière": 0.3999}, "formulas'_errors_in_%_of_r²SCAN's_distance": {"ZBL": 11.4, "Kr–C": 6.7, "Molière": 10.1}, "of_the_methods_but_Hartree–Fock": {"spread_in_%_of_r²SCAN's_distance": 0.1, "against_ZBL": "all stop the atoms closer together"}}, {"energy_eV": 1000, "distance_Å": {"r²SCAN": 0.2205, "LDA": 0.2206, "PBE0": 0.2205, "ωB97M-V": 0.2205, "Hartree–Fock": 0.2204, "MP2": 0.2205, "CCSD(T)": 0.2204, "ZBL": 0.2416, "Kr–C": 0.2307, "Molière": 0.228}, "formulas'_errors_in_%_of_r²SCAN's_distance": {"ZBL": 9.6, "Kr–C": 4.6, "Molière": 3.4}, "of_the_methods_but_Hartree–Fock": {"spread_in_%_of_r²SCAN's_distance": 0.1, "against_ZBL": "all stop the atoms closer together"}}, {"energy_eV": 3000, "distance_Å": {"r²SCAN": 0.1266, "LDA": 0.1266, "PBE0": 0.1266, "ωB97M-V": 0.1266, "Hartree–Fock": 0.1266, "MP2": 0.1266, "CCSD(T)": 0.1266, "ZBL": 0.1359, "Kr–C": 0.1301, "Molière": 0.1269}, "formulas'_errors_in_%_of_r²SCAN's_distance": {"ZBL": 7.3, "Kr–C": 2.7, "Molière": 0.2}, "of_the_methods_but_Hartree–Fock": {"spread_in_%_of_r²SCAN's_distance": 0.0, "against_ZBL": "all stop the atoms closer together"}}]}, "momentum_transfer_cross_section": {"about": "The classical scattering integral of 1 − cos θ over the impact area, at that energy in the centre-of-mass frame, by our own quadrature. A calculated curve counts only where it's positive, so the pair's attraction is left out. The nuclear stopping is the energy that the moving atom loses to one at rest, integrated over the impact area, and so is that area times half its loss in a head-on collision. It's for the elements' mean masses, and leaves out electronic stopping.", "values": [{"energy_eV": 100, "area_Å²": {"r²SCAN": 1.16, "LDA": 1.15, "PBE0": 1.16, "ωB97M-V": 1.16, "Hartree–Fock": 1.17, "MP2": 1.15, "CCSD(T)": 1.15, "ZBL": 1.46, "Kr–C": 1.33, "Molière": 1.56}, "formulas'_errors_in_%_of_r²SCAN's_area": {"ZBL": 26.5, "Kr–C": 14.7, "Molière": 35.1}, "nuclear_stopping": {"H on Lu": {"energy_in_the_laboratory_eV": 101, "eV_Å²": {"r²SCAN": 1.33, "ZBL": 1.68}}, "Lu on H": {"energy_in_the_laboratory_eV": 17458, "eV_Å²": {"r²SCAN": 230.0, "ZBL": 291.0}}}}, {"energy_eV": 300, "area_Å²": {"r²SCAN": 0.563, "LDA": 0.563, "PBE0": 0.563, "ωB97M-V": 0.564, "Hartree–Fock": 0.563, "MP2": 0.563, "CCSD(T)": 0.562, "ZBL": 0.697, "Kr–C": 0.638, "Molière": 0.711}, "formulas'_errors_in_%_of_r²SCAN's_area": {"ZBL": 23.8, "Kr–C": 13.3, "Molière": 26.1}, "nuclear_stopping": {"H on Lu": {"energy_in_the_laboratory_eV": 302, "eV_Å²": {"r²SCAN": 1.94, "ZBL": 2.4}}, "Lu on H": {"energy_in_the_laboratory_eV": 52373, "eV_Å²": {"r²SCAN": 336.0, "ZBL": 416.0}}}}, {"energy_eV": 1000, "area_Å²": {"r²SCAN": 0.22, "LDA": 0.22, "PBE0": 0.22, "ωB97M-V": 0.22, "Hartree–Fock": 0.22, "MP2": 0.22, "CCSD(T)": 0.22, "ZBL": 0.27, "Kr–C": 0.247, "Molière": 0.251}, "formulas'_errors_in_%_of_r²SCAN's_area": {"ZBL": 22.4, "Kr–C": 12.0, "Molière": 13.8}, "nuclear_stopping": {"H on Lu": {"energy_in_the_laboratory_eV": 1006, "eV_Å²": {"r²SCAN": 2.52, "ZBL": 3.09}}, "Lu on H": {"energy_in_the_laboratory_eV": 174578, "eV_Å²": {"r²SCAN": 438.0, "ZBL": 536.0}}}}, {"energy_eV": 3000, "area_Å²": {"r²SCAN": 0.0815, "LDA": 0.0815, "PBE0": 0.0815, "ωB97M-V": 0.0815, "Hartree–Fock": 0.0814, "MP2": 0.0815, "CCSD(T)": 0.0814, "ZBL": 0.0957, "Kr–C": 0.0873, "Molière": 0.0845}, "formulas'_errors_in_%_of_r²SCAN's_area": {"ZBL": 17.4, "Kr–C": 7.2, "Molière": 3.8}, "nuclear_stopping": {"H on Lu": {"energy_in_the_laboratory_eV": 3017, "eV_Å²": {"r²SCAN": 2.8, "ZBL": 3.29}}, "Lu on H": {"energy_in_the_laboratory_eV": 523735, "eV_Å²": {"r²SCAN": 486.0, "ZBL": 571.0}}}}]}, "electronic_states": {"about": "In r²SCAN. The screening is the energy as a share of the bare nuclei's repulsion. The spin is the excess of electrons with one spin over those with the other, or 2S. Where S² is well over S(S + 1), the determinant mixes several spin states, and its spin needn't be the true ground state's. Other methods' spins are given where their lowest configuration's differs. A dipole is positive if the second atom's end is. The next configuration's energy is over the lowest's, and is given only where one that was run lies within 1 eV. It has to differ in its numbers of σ, π, δ or φ electrons, or of doubly filled orbitals.", "values": [{"distance_Å": 0.07, "screening": 0.536, "electrons": "27 σ, 28 π, 13 δ, 4 φ", "spin": 2, "S²": 2.02, "highest_filled_level_eV": -3.71, "dipole_D": 0.15, "next_configuration_eV": 0.02, "starts_tried": 19}, {"distance_Å": 0.1, "screening": 0.437, "electrons": "27 σ, 29 π, 12 δ, 4 φ", "spin": 2, "S²": 2.1, "highest_filled_level_eV": -3.7, "dipole_D": 0.1, "next_configuration_eV": 0.01, "starts_tried": 24}, {"distance_Å": 0.125, "screening": 0.375, "electrons": "27 σ, 29 π, 12 δ, 4 φ", "spin": 2, "S²": 2.1, "highest_filled_level_eV": -3.69, "dipole_D": 0.14, "next_configuration_eV": 0.01, "starts_tried": 26}, {"distance_Å": 0.15, "screening": 0.324, "electrons": "27 σ, 29 π, 12 δ, 4 φ", "spin": 2, "S²": 2.1, "highest_filled_level_eV": -3.66, "dipole_D": 0.16, "next_configuration_eV": 0.03, "starts_tried": 25}, {"distance_Å": 0.2, "screening": 0.243, "electrons": "27 σ, 29 π, 12 δ, 4 φ", "spin": 2, "S²": 2.08, "highest_filled_level_eV": -3.61, "dipole_D": 0.17, "next_configuration_eV": 0.05, "starts_tried": 21}, {"distance_Å": 0.25, "screening": 0.183, "electrons": "27 σ, 29 π, 12 δ, 4 φ", "spin": 2, "S²": 2.07, "highest_filled_level_eV": -3.61, "dipole_D": 0.17, "next_configuration_eV": 0.09, "starts_tried": 25}, {"distance_Å": 0.3, "screening": 0.142, "electrons": "27 σ, 29 π, 12 δ, 4 φ", "spin": 2, "S²": 2.06, "highest_filled_level_eV": -3.62, "dipole_D": 0.18, "next_configuration_eV": 0.13, "starts_tried": 25}, {"distance_Å": 0.35, "screening": 0.113, "electrons": "27 σ, 29 π, 12 δ, 4 φ", "spin": 2, "S²": 2.04, "highest_filled_level_eV": -3.61, "dipole_D": 0.18, "next_configuration_eV": 0.18, "starts_tried": 21}, {"distance_Å": 0.4, "screening": 0.0913, "electrons": "27 σ, 29 π, 12 δ, 4 φ", "spin": 2, "S²": 2.02, "highest_filled_level_eV": -3.59, "dipole_D": 0.2, "next_configuration_eV": 0.25, "starts_tried": 20}, {"distance_Å": 0.45, "screening": 0.0744, "electrons": "27 σ, 29 π, 12 δ, 4 φ", "spin": 2, "S²": 2.01, "highest_filled_level_eV": -3.54, "dipole_D": 0.24, "spin_in_other_methods": {"MP2": 0, "CCSD(T)": 0}, "next_configuration_eV": 0.29, "starts_tried": 17}, {"distance_Å": 0.5, "screening": 0.0609, "electrons": "27 σ, 29 π, 12 δ, 4 φ", "spin": 2, "S²": 2.02, "highest_filled_level_eV": -3.48, "dipole_D": 0.31, "spin_in_other_methods": {"LDA": 0, "PBE0": 0, "ωB97M-V": 0, "MP2": 0, "CCSD(T)": 0}, "next_configuration_eV": 0.04, "starts_tried": 16}, {"distance_Å": 0.6, "screening": 0.041, "electrons": "28 σ, 28 π, 12 δ, 4 φ", "spin": 0, "S²": 0.0, "highest_filled_level_eV": -3.85, "dipole_D": 0.23, "next_configuration_eV": 0.54, "starts_tried": 13}, {"distance_Å": 0.7, "screening": 0.0279, "electrons": "28 σ, 28 π, 12 δ, 4 φ", "spin": 0, "S²": 0.0, "highest_filled_level_eV": -4.25, "dipole_D": 0.51, "starts_tried": 13}, {"distance_Å": 0.8, "screening": 0.0192, "electrons": "28 σ, 28 π, 12 δ, 4 φ", "spin": 0, "S²": 0.0, "highest_filled_level_eV": -4.26, "dipole_D": 0.72, "starts_tried": 13}, {"distance_Å": 0.9, "screening": 0.0131, "electrons": "28 σ, 28 π, 12 δ, 4 φ", "spin": 0, "S²": 0.0, "highest_filled_level_eV": -4.11, "dipole_D": 0.81, "starts_tried": 12}, {"distance_Å": 1.0, "screening": 0.00861, "electrons": "28 σ, 28 π, 12 δ, 4 φ", "spin": 0, "S²": 0.0, "highest_filled_level_eV": -4.0, "dipole_D": 0.79, "starts_tried": 12}, {"distance_Å": 1.1, "screening": 0.00515, "electrons": "28 σ, 28 π, 12 δ, 4 φ", "spin": 0, "S²": 0.0, "highest_filled_level_eV": -3.93, "dipole_D": 0.74, "starts_tried": 12}, {"distance_Å": 1.2, "screening": 0.0024, "electrons": "28 σ, 28 π, 12 δ, 4 φ", "spin": 0, "S²": 0.0, "highest_filled_level_eV": -3.91, "dipole_D": 0.71, "starts_tried": 12}, {"distance_Å": 1.3, "screening": 0.000203, "electrons": "28 σ, 28 π, 12 δ, 4 φ", "spin": 0, "S²": 0.0, "highest_filled_level_eV": -3.92, "dipole_D": 0.7, "starts_tried": 12}, {"distance_Å": 1.4, "screening": -0.00155, "electrons": "28 σ, 28 π, 12 δ, 4 φ", "spin": 0, "S²": 0.0, "highest_filled_level_eV": -3.95, "dipole_D": 0.74, "starts_tried": 12}, {"distance_Å": 1.5, "screening": -0.00292, "electrons": "28 σ, 28 π, 12 δ, 4 φ", "spin": 0, "S²": 0.0, "highest_filled_level_eV": -3.99, "dipole_D": 0.83, "starts_tried": 12}]}, "convergence_with_the_basis": [{"distance_Å": 0.125, "r²SCAN_eV": {"double_zeta": 3070.1, "triple_zeta": 3068.6, "quadruple_zeta": 3068.1}, "triple_over_quadruple_in_%": 0.0}, {"distance_Å": 0.35, "r²SCAN_eV": {"double_zeta": 330.8, "triple_zeta": 330.1, "quadruple_zeta": 330.0}, "triple_over_quadruple_in_%": 0.0}, {"distance_Å": 0.8, "r²SCAN_eV": {"double_zeta": 24.63, "triple_zeta": 24.54, "quadruple_zeta": 24.44}, "triple_over_quadruple_in_%": 0.4}, {"distance_Å": 1.2, "r²SCAN_eV": {"double_zeta": 2.054, "triple_zeta": 2.047, "quadruple_zeta": 2.04}, "triple_over_quadruple_in_%": 0.4}], "against_VASP": {"about": "How close VASP's PAW files can come. These are other runs than those above: r²SCAN without spin and with Fermi smearing of 0.3 eV, for the pair and its atoms, so that both codes treat spin and occupations alike. The values are free energies. VASP had its PBE-made files, a cubic box of 11 Å and the stated cutoff. Its error is against PySCF with all electrons, and includes those of its frozen cores, its overlapping spheres, its cutoff and its box, and that of PySCF's basis. The box's reached 3.5% in tests with Cs, at 3 eV. VASP's error is given as a percentage only where the all-electron repulsion is over 3 eV. A null is a run that didn't converge or finish, as VASP's may not where its spheres overlap far.", "values": [{"distance_Å": 0.45, "all_electrons_eV": 168.5, "VASP_eV": {"H and Lu_3 at 400 eV": 127.5, "H and Lu at 400 eV": 224.7, "H_h_GW and Lu at 900 eV": 218.4}, "error_in_%": {"H and Lu_3 at 400 eV": -24.4, "H and Lu at 400 eV": 33.4, "H_h_GW and Lu at 900 eV": 29.6}}, {"distance_Å": 0.5, "all_electrons_eV": 123.8, "VASP_eV": {"H and Lu_3 at 400 eV": 102.0, "H and Lu at 400 eV": 170.9, "H_h_GW and Lu at 900 eV": 167.2}, "error_in_%": {"H and Lu_3 at 400 eV": -17.6, "H and Lu at 400 eV": 38.0, "H_h_GW and Lu at 900 eV": 35.1}}, {"distance_Å": 0.6, "all_electrons_eV": 69.21, "VASP_eV": {"H and Lu_3 at 400 eV": 65.96, "H and Lu at 400 eV": 100.1, "H_h_GW and Lu at 900 eV": 98.8}, "error_in_%": {"H and Lu_3 at 400 eV": -4.7, "H and Lu at 400 eV": 44.7, "H_h_GW and Lu at 900 eV": 42.8}}, {"distance_Å": 0.7, "all_electrons_eV": 40.17, "VASP_eV": {"H and Lu_3 at 400 eV": 42.71, "H and Lu at 400 eV": 58.53, "H_h_GW and Lu at 900 eV": 57.75}, "error_in_%": {"H and Lu_3 at 400 eV": 6.3, "H and Lu at 400 eV": 45.7, "H_h_GW and Lu at 900 eV": 43.8}}, {"distance_Å": 0.8, "all_electrons_eV": 23.91, "VASP_eV": {"H and Lu_3 at 400 eV": 27.3, "H and Lu at 400 eV": 33.84, "H_h_GW and Lu at 900 eV": 33.25}, "error_in_%": {"H and Lu_3 at 400 eV": 14.2, "H and Lu at 400 eV": 41.5, "H_h_GW and Lu at 900 eV": 39.1}}, {"distance_Å": 0.9, "all_electrons_eV": 14.25, "VASP_eV": {"H and Lu_3 at 400 eV": 16.94, "H and Lu at 400 eV": 19.17, "H_h_GW and Lu at 900 eV": 18.72}, "error_in_%": {"H and Lu_3 at 400 eV": 18.9, "H and Lu at 400 eV": 34.5, "H_h_GW and Lu at 900 eV": 31.3}}, {"distance_Å": 1.0, "all_electrons_eV": 8.165, "VASP_eV": {"H and Lu_3 at 400 eV": 9.942, "H and Lu at 400 eV": 10.4, "H_h_GW and Lu at 900 eV": 10.07}, "error_in_%": {"H and Lu_3 at 400 eV": 21.8, "H and Lu at 400 eV": 27.4, "H_h_GW and Lu at 900 eV": 23.3}}, {"distance_Å": 1.1, "all_electrons_eV": 4.144, "VASP_eV": {"H and Lu_3 at 400 eV": 5.205, "H and Lu at 400 eV": 5.071, "H_h_GW and Lu at 900 eV": 4.872}, "error_in_%": {"H and Lu_3 at 400 eV": 25.6, "H and Lu at 400 eV": 22.4, "H_h_GW and Lu at 900 eV": 17.6}}, {"distance_Å": 1.2, "all_electrons_eV": 1.403, "VASP_eV": {"H and Lu_3 at 400 eV": 1.977, "H and Lu at 400 eV": 1.772, "H_h_GW and Lu at 900 eV": 1.674}}, {"distance_Å": 1.3, "all_electrons_eV": -0.489, "VASP_eV": {"H and Lu_3 at 400 eV": -0.221, "H and Lu at 400 eV": -0.33, "H_h_GW and Lu at 900 eV": -0.367}}, {"distance_Å": 1.4, "all_electrons_eV": -1.784, "VASP_eV": {"H and Lu_3 at 400 eV": -1.691, "H and Lu at 400 eV": -1.693, "H_h_GW and Lu at 900 eV": -1.709}}, {"distance_Å": 1.5, "all_electrons_eV": -2.65, "VASP_eV": {"H and Lu_3 at 400 eV": -2.638, "H and Lu at 400 eV": -2.585, "H_h_GW and Lu at 900 eV": -2.593}}, {"distance_Å": 1.6, "all_electrons_eV": -3.204, "VASP_eV": {"H and Lu_3 at 400 eV": -3.217, "H and Lu at 400 eV": -3.15, "H_h_GW and Lu at 900 eV": -3.158}}]}, "run_times": ["a free atom's levels in PySCF, in r²SCAN and then Hartree–Fock, to choose its frozen core, 2 runs (1 atoms): 2 to 18 s each on 16 vCPUs (AMD EPYC).", "all-electron runs of a free atom in PySCF: a search of its configurations in r²SCAN, and then LDA, PBE0, ωB97M-V, Hartree–Fock, MP2 and CCSD(T), 2 runs (1 atoms): 9 to 279 s each on 16 vCPUs (AMD EPYC).", "all-electron runs of the pair at each distance in PySCF: a search of its configurations in r²SCAN, and then LDA, PBE0, ωB97M-V, Hartree–Fock, MP2 and CCSD(T) (2 atoms): 5,062 s on 32 vCPUs (AMD EPYC).", "a search of the pair's configurations, in all-electron Hartree–Fock in PySCF (2 atoms): 645 s on 16 vCPUs (AMD EPYC).", "all-electron runs of a free atom in PySCF, from each high-spin filling of its s and d orbitals: r²SCAN, LDA, PBE0, ωB97M-V, Hartree–Fock, MP2 and CCSD(T) (1 atoms): 388 s on 16 vCPUs (Intel Xeon).", "all-electron r²SCAN single points without spin in PySCF, of the pair and its atoms (2 atoms): 112 s on 16 vCPUs (AMD EPYC)."]}